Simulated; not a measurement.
{"formula": "CoGeOS", "space_group": "P2_1/m", "property": "effective masses", "method": {"name": "r²SCAN+rVV10 without spin–orbit coupling or phonons, as the bare bands' conductivity masses, averaged over each edge's carriers at 300 K", "program": "The DFT code and BoltzTraP2 26.3.1", "known_error": "We have no test on magnets, whose masses depend strongly on the functional."}, "notes": ["The layers lie in the ab plane.", "A carrier's mass is the harmonic mean over directions.", "The distance to the next band is the least at one k-point, among the states within 0.1 eV of the edge.", "The moments are held in their order, which a real crystal may have lost at 300 K. Another order, even of nearly the same energy, can halve or double a heavy mass.", "Values are capped at 50 mₑ. A heavier mass is only rough, and the interpolation's noise can make it far too light.", "The remaining notes are on the crystal's structure and ground state.", "Without a U, the gap in r²SCAN+rVV10 of a compound with moments on an open d shell can be several times too narrow.", "r²SCAN+rVV10 can choose the wrong magnetic order, or give one to a crystal that really has none."], "caution": "Some of these results are doubtful; see the notes after them.", "values": {"electron_mass_mₑ": 1.9, "electron_masses_by_direction_mₑ": {"along b": 1.2, "along a": 1.3, "normal to the ab plane": "over 50"}, "electron_mass_within_layers_mₑ": 1.3, "electron_density_of_states_mass_mₑ": 4.1, "effective_density_of_conduction_states_at_300_K_per_cm3": 2.1e+20, "distance_to_the_next_conduction_band_of_its_spin_eV": 0.38, "hole_mass_mₑ": 0.85, "hole_masses_by_direction_mₑ": {"along b": 0.48, "along a": 0.71, "normal to the ab plane": "over 50"}, "hole_mass_within_layers_mₑ": 0.57, "hole_density_of_states_mass_mₑ": 1.6, "effective_density_of_valence_states_at_300_K_per_cm3": 5e+19, "distance_to_the_next_valence_band_of_its_spin_eV": 0.08}, "structure": {"cell": {"a": 3.462, "b": 3.342, "c": 11.817, "beta": 92.03}, "sites": [["Co", "2e", 0.2149, 0.25, 0.0698], ["Ge", "2e", 0.7612, 0.25, 0.5921], ["O", "2e", 0.2504, 0.25, 0.5035], ["S", "2e", 0.2606, 0.25, 0.8815]], "relaxed_in": "r²SCAN+rVV10", "starting_structure": "a calculated one from the Open Quantum Materials Database"}, "ground_state": {"method": "r²SCAN+rVV10", "program": "dft", "energy_above_hull_meV_per_atom": 370, "magnetic_order": "antiferromagnetic"}, "notes_on_the_results": {"notes": ["Electrons: 1.22 mₑ along b, 1.31 along a and 330 normal to the ab plane, with a harmonic mean of 1.90. Within the layers the mass runs from 1.22 mₑ along b to 1.31 along a, with a harmonic mean of 1.27. Their density-of-states mass, with all bands and valleys, is 4.10 mₑ. At the edge's own wavevector, the next band of its spin lies 0.54 eV higher. Among the states within 0.1 eV of the edge, that vertical distance falls to about 0.38 eV.", "Holes: 0.48 mₑ along b, 0.71 along a and 58 normal to the ab plane, with a harmonic mean of 0.85. Within the layers the mass runs from 0.48 mₑ along b to 0.71 along a, with a harmonic mean of 0.57. Their density-of-states mass, with all bands and valleys, is 1.58 mₑ. At the edge's own wavevector, the next band of its spin lies 0.27 eV lower. Among the states within 0.1 eV of the edge, that vertical distance falls to about 0.08 eV.", "The gap of these bands, 0.50 eV, is well under HSE06's, 0.94, but HSE06 can overstate the gaps of such compounds, so either may be the nearer.", "The real crystal may be a metal, without these band edges.", "The magnetic cell is twice as large as the crystal's primitive cell. That folds the bands, so the next band can be the same one, brought from another wavevector.", "The remaining notes are on the crystal's structure and ground state.", "The crystal's relaxation began in space group P4/nmm with 8 atoms in the primitive cell, and didn't keep that symmetry."]}, "run_times": {"this_property": ["r²SCAN+rVV10 single point with band energies, 6 runs (16 atoms, 144 k-points, spin-polarised): from 16 s (bands at 1 k-point) to 77 s (bands at 320 k-points) on 16 vCPUs (AMD EPYC), summing to 4.3 min.", "BoltzTraP2, band interpolation and Boltzmann transport (16 atoms, 14 bands, 533 irreducible k-points): 9 s on 4 vCPUs (Intel Xeon).", "Together these used 70 vCPU-minutes."]}}